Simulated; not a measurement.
{"formula": "HfZrGa2", "space_group": "I4_1md", "property": "optical response and colour of a metal", "method": {"name": "r²SCAN", "program": "dft", "known_error": "In our tests on 21 metals, its reflectance near 633 nm missed the measured one by 4 percentage points in the median, but by 19 to 28 in copper, TiN and AuAl₂, and in an earlier test by 38 in VN."}, "notes": ["The spectrum is that of independent particles, without local fields or spin–orbit coupling. The free electrons' damping isn't calculated, but taken as 0.1 eV. The transitions between bands are smeared by 0.1 eV, and their lifetimes, which would smooth peaks and dips, are left out.", "A reflectance is a flat surface's at normal incidence, and the colour is that of its mirror reflection in daylight. They and ε are means over polarisations. The film is free-standing and has that mean ε, and the sunlight is AM1.5G. The sphere is far smaller than the wavelength, and a value for a range is a mean over photon energy.", "The lowest plasmon is taken as the first energy at which ε₁ rises through zero with an ε₂ under 2, or under 5 if that zero is sharp. The strongest peak of energy loss can lie far higher. Over 8 eV ε₁ often grazes zero, so the plasmon can be many eV wide, and another zero could have counted. Its energy hasn't been tested against measurement."], "values": {"unscreened_plasma_energy_of_free_electrons_eV": 3.38, "least_unscreened_plasma_energy_over_polarisations_eV": 2.3, "polarisation_of_plasmon_and_onset": "across c", "lowest_plasmon_eV": 15.93, "interband_onset_eV": null, "reflectance_percent": {"450 nm": 43, "550 nm": 42, "633 nm": 48, "650 nm": 49}, "permittivity_at_633_nm": {"ε1": 0.31, "ε2": 14}, "interband_ε2": {"0.5 eV": 50, "0.75 eV": 27, "1 eV": 30, "1.25 eV": 26, "1.5 eV": 25, "2 eV": 13, "3 eV": 12, "5 eV": 10}, "colour_CIELAB": {"L*": 71, "a*": 3, "b*": 0, "C*": 3}, "sunlight_absorbed_by_an_opaque_piece_percent": 48, "daylight_through_a_10_nm_film_percent": 33, "width_of_hyperbolic_range_eV": 0.0, "absorption_of_a_small_sphere_in_water_um2_per_um3": {"400 to 700 nm": 17, "700 to 1350 nm": 5.8}, "mean_interband_ε2_from_800_to_2500_nm": 29}, "structure": {"cell": {"a": 3.847, "c": 20.332}, "sites": [["Hf", "4a", 0, 0, 0], ["Zr", "4a", 0, 0, 0.3948], ["Ga", "4a", 0, 0, 0.5325], ["Ga", "4a", 0, 0, 0.8622]], "relaxed_in": "r²SCAN", "starting_structure": "a calculated one from the Open Quantum Materials Database"}, "ground_state": {"method": "r²SCAN", "program": "dft", "energy_above_hull_meV_per_atom": 0, "magnetic_order": "none"}, "notes_on_the_results": {"notes": ["The free electrons' plasma energy is 3.38 eV (3.8 across c and 2.3 along c). The plasmon is given for light polarised across c, where the crystal conducts best. That polarisation's ε₁ first rises through zero at 0.73 eV, but with an ε₂ of 26 that is too damped to count as a plasmon. The lowest zero that is sharp, or has little loss, is the plasmon at 15.93 eV.", "Up to 8 eV, the mean ε₂ of the transitions between bands has a local peak of 13 at 5.9 eV. For light polarised across c, the ε₂ of the transitions between bands is already over 1 at 0.3 eV, the lowest energy that is looked at, so no onset is given. A clear window, in which it stays under 1 just above the plasmon, is looked for only where the plasmon lies under 5 eV.", "At 633 nm, by axis, ε is 1.3 + 15i across c and −1.6 + 13i along c. Depending on the polarisation, it reflects 47% across c and 49% along c, a contrast of 2 points.", "The absorption of a small sphere of it in water has no strong, clear peak between 0.5 and 5 eV, but rises to 38 μm² per μm³ by 5 eV. The sphere's plasmon needs ε₁ near −3.5 and a small ε₂.", "From 5.90 eV to 6.46 eV, ε₁ is negative for one polarisation and positive for another, and that is the widest of several such stretches. But to count as hyperbolic it has to be larger in size than ε₂ in both, and no such range is 0.05 eV wide. Within that stretch it comes nearest at 6.00 eV, where ε is −1.7 + 13i across c and 1.7 + 13i along c."]}, "run_times": {"this_property": ["r²SCAN single point with independent-particle optics (8 atoms, 512 k-points, 131 bands, k·p interpolation between the k-points): 2.3 min on 4 vCPUs (Intel Xeon)."]}}